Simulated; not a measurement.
{"title": "the first reaction of F₂ near the Si–Ge back bond of (*Ge)(*Si)(*SiF)SiF, on Si(100)-(2×1), with one F on each dimer atom", "sort": "an etchant's first reaction at a bond", "process": "chemical etching, by neutral molecules or atoms in a vacuum, with no ions, light or solvent", "equation": "the surface + F₂(g) → F (on a further Si45) + F (on its neighbour Ge48 and the site's own Si49), with the surface's Ge48–Si49 (the named bond) parted", "notation": "A star marks an atom that is bound to the rest of the solid, a dot a dangling bond, and (g) one molecule or atom in the gas.", "surface": "Si(100)-(2×1), with one F on each dimer atom. Ge took the place of one of the Si atoms that bind the reacting atom to the solid.", "molecules": ["F₂, fluorine"], "method": {"slab": "The slab was cut from the bulk crystal, with 7 atomic layers and an H-capped back. The lowest 2 layers and their H are held. For this record DFT relaxed all but the 32 held atoms of the slab's 80 (GeSi₅₅H₁₆F₈), in a periodic cell of 10.87 by 10.87 Å at 90° (1.18 nm²) that is 25 Å high. The cell's sides and the held atoms' places were set beforehand, with our DFT code, another plane-wave PAW code.", "dft": "Plane-wave PAW DFT in VASP 6.6.1, with a cutoff of 500 eV, a 2×2 mesh of k-points shifted from Γ by 0.5 and 0.5 of a step, Gaussian smearing of 0.01 eV and a dipole correction. Each gas is one molecule in a box, at the same cutoff. The PAW datasets are VASP's F_GW_new, Ge_d, H_GW and Si, whose projectors are applied in real space on slabs. Structures were converged on r²SCAN+rVV10's own forces, to 0.03 eV/Å unless a doubt says otherwise, by our optimiser, in which a learned potential only chooses the next point. Each energy is then a single point from a fresh start, with its total moment held at a whole number. Where a closed shell on a slab had orbitals that polarise easily, or a narrow gap, a start with opposed moments was tried too, and a triplet if that won, if the gap was narrow or, in r²SCAN+rVV10, if one atom had filled and empty levels close together. A molecule with a small gap was tried at other total moments. Other methods began from r²SCAN+rVV10's moments, and on a slab kept an open shell's total. The lowest state is given, and that search can miss a lower one. The values in HSE06-D3(BJ), rev-vdW-DF2 and RPBE are such single points on r²SCAN+rVV10's structures, and not those methods' own minima or saddles. RPBE has no dispersion term, so can put a state that dispersion binds, as it does a large adsorbed molecule, far too high. Short launches in RPBE start each run, seed its spins, and print the charges of r²SCAN+rVV10's orbitals, which they then hold still. Their energies and forces, of which VASP can warn, aren't used. HSE06's exact exchange is on VASP's coarser grid (PRECFOCK = Fast), which by an estimate puts about 1% of such cases off by 0.02 to 0.05 eV, or over 10% of a small value.", "search": "Paths were searched with the potential PET-MAD (PET-MAD-S 1.6, learned from r²SCAN without spin), with D3(BJ) added. From 3 choices of reacting atoms it relaxed 80 poses with the bonds half made, tried to climb from 16 of them to saddles, and drove the bonds from 10 other starts, and found 10 paths, repeats included. The choices were of these sorts: end on; side on. 2 of the lowest paths were then tried in DFT. The record gives one that runs downhill from the gas if there is one, and otherwise the lowest, preferring those without side reactions. A lower path, or another reaction altogether, may exist. Any barrier between the gas and the path's start wasn't searched for in DFT. Beside those counts, a second search from 40 new starts, with another learned potential, offered DFT no further path. Paths that begin after some other reaction were refused.", "zero_point_terms": "They are harmonic, from the vibrations of 10 atoms at and around the reacting bonds, with all the others held. DFT's are from central differences of 0.03 Å, which soften the turning of an X–H, so that a free H₂'s or HF's reads up to about 200i cm⁻¹. "}, "known_errors": ["Where 17 saddles from the same search were set against experiments, mostly for small molecules on silicon and metals, r²SCAN+rVV10's energy from the gas was off by 0.38 eV on average (70% of their mean size), and too low in 16. Against seven measured activation energies of eliminations from silanes, halodisilanes and germanes in the gas, r²SCAN+rVV10 with zero-point terms was off by 0.18 eV on average (8%), and missed our mark on the changes between like reactions (0.28 eV off, or about 100% of their mean size). On those molecules ωB97M-V (7%) and CCSD(T) (5%) met our marks. The highest step of one atom's removal didn't predict the measured activation energies of eight whole etches of Si and SiO₂, and missed our mark. Three of those, all by halogens or their atoms, had a stage for which no path to a stable product was found, and the other five were off by 0.8 eV on average (about 80%). These checks, and any counts of repeated searches, are from calculations in our DFT code, another code. The quickest 26 of 28 steps that were searched afresh in both codes had the same sort of outcome, though in one a search found only a part of the path. Their r²SCAN+rVV10 barriers and other energies differed by a mean 0.018 eV (under 2%), and by at most 0.05 eV but for two reaction energies (0.13 and 0.28 eV), whose searches probably found different products. The other 2 weren't compared.", "In a random 44 steps with a whole barrier, a harder search from another seed moved that by a mean 0.04 eV (3%), and lowered no highest saddle by over 0.05 eV, but in two it found only a barrier 0.3 or 0.5 eV (5 or 48%) higher. Of eight with a partial or stray path, it lowered one by 1.05 eV (75% of those barriers' mean). Of 11 with no barrier, it gave a saddle in one. ", "Energies are electronic ones, extrapolated to no smearing, with no zero-point, thermal or entropy terms and no spin–orbit coupling. They hold for this slab and coverage, and the slab's size wasn't varied for this case.", "Only this bond was searched, so the etchant may react more easily at another. "], "reacting_bonds": {"mechanism_searched": "A search for the cleavage of just this bond found no path from the whole etchant and surface. So this one asked only for one F–F bond's parting beside it, and the equation tells what followed.", "how_the_search_began": "side on", "bonds_to_break": ["F81–F82"], "pairs_that_the_search_drew_together": ["Si49–F81", "Ge48–F82"], "bonds_free_to_break_or_stay": ["Si49–Ge48"]}, "outcome": "No barrier was found along this path. DFT followed it downhill to the reacted state. It starts 0.09 eV below the reactants apart, with the gas's nearest atom 3.0 Å from one of the surface's. The gas can also stay whole, as the adsorbed complex, and the barrier from that is unknown.", "values": [{"quantity": "barrier from the path's start to its end", "definition": "No saddle was found, in r²SCAN+rVV10. The other methods didn't test that.", "eV": {"r²SCAN+rVV10": 0.0}}, {"quantity": "adsorption energy", "definition": "The energy of the adsorbed complex less that of the reactants apart. It's negative where the gas binds, before it reacts. Only places near the reacting sites were searched.", "eV": {"r²SCAN+rVV10": -0.19, "HSE06-D3(BJ)": 0.01, "rev-vdW-DF2": -0.11, "RPBE": 0.27}, "agreement": "The slab's 3 methods with dispersion lie on both sides of zero, and span 0.20 eV, or 105% of r²SCAN+rVV10's value. RPBE, without dispersion, has the opposite sign to r²SCAN+rVV10.", "zero_point_term_to_add_eV": {"r²SCAN+rVV10": 0.03}}, {"quantity": "reaction energy", "definition": "The energy of the path's end less that of the reactants apart. It's negative where the step releases energy. The product is the minimum in which this path ends, and may not be the lowest.", "eV": {"r²SCAN+rVV10": -5.87, "HSE06-D3(BJ)": -5.53, "rev-vdW-DF2": -5.61, "RPBE": -4.95}, "agreement": "The slab's 3 methods with dispersion agree on the sign, and span 0.34 eV, or 6% of r²SCAN+rVV10's value. RPBE, without dispersion, has the same sign as r²SCAN+rVV10.", "zero_point_term_to_add_eV": {"r²SCAN+rVV10": 0.05}}], "notes": ["DFT's first path had no barrier, and ended on the surface, before anything left, at -5.87 eV from the reactants apart in r²SCAN+rVV10. It then tried the proposed paths whose products the potential put lower. That gave a path whose saddles and end reach -0.14 eV, and whose end, which may be no minimum or may have reacted further, lies at -5.86 eV. It was less sound or not clearly better, so this record gives the first. The first's end lies at -5.87 eV."], "states": {"about": "All of these are r²SCAN+rVV10's, unless a key names another method. An atom's number is its place in the cell, and a bonded neighbour is any atom within about 1.3 times the sum of the covalent radii, which at a saddle can be a mere contact. Energies count from the surface before the step, with any arriving gas far away. A slab's gap and edges are those of the whole thin slab at its k-points, surface states and underside included, so they aren't the material's own. Those points omit Γ, so they can overstate even the slab's gap, and serve only to compare states. Where a molecule has no bound empty level, its LUMO is a state of its box. The dipole is the whole cell's, and is positive where its positive end is on top. Bader's charges are left out where their basins were doubtful, and on a slab with covalent bonds between like atoms, where their signs can mislead. Hirshfeld's are on another scale, and are usually several times smaller. ", "in_order": [{"state": "the surface before the step", "is": "a minimum", "lengths_Å": {"Si49–Ge48": 2.39}, "bonded_neighbours_Å": {"Ge48": "Si49 2.39, Si56 2.39, Si33 2.40, Si36 2.41", "Si49": "F73 1.60, Si41 2.35, Si52 2.42, Ge48 2.39"}, "hirshfeld_charges_e": {"Ge48": -0.03, "Si49": 0.2}, "gap_eV": {"r²SCAN+rVV10": 1.43, "HSE06-D3(BJ)": 1.88}, "band_edges_from_the_vacuum_eV": {"r²SCAN+rVV10": {"highest_filled": -6.74, "lowest_empty": -5.31}, "HSE06-D3(BJ)": {"highest_filled": -7.11, "lowest_empty": -5.23}}, "dipole_e_Å": -1.01}, {"state": "the arriving gas", "is": "a molecule of F₂", "lengths_Å": {"F81–F82": 1.4}, "bonded_neighbours_Å": {"F81": "F82 1.40", "F82": "F81 1.40"}, "hirshfeld_charges_e": {"F81": 0.0, "F82": 0.0}, "homo_lumo_gap_eV": {"r²SCAN+rVV10": 4.66, "HSE06-D3(BJ)": 7.13}}, {"state": "the adsorbed complex", "is": "a minimum off the path, the lowest that was found with the gas whole, which may lie at another site", "energy_eV": -0.19, "lengths_Å": {"F81–F82": 1.41, "F81–F74": 2.34, "F82–F78": 2.35}, "bonded_neighbours_Å": {"F74": "Si50 1.61", "F78": "Si54 1.61", "F81": "F82 1.41", "F82": "F81 1.41"}, "hirshfeld_charges_e": {"F74": -0.18, "F78": -0.18, "F81": 0.02, "F82": 0.02}, "gap_eV": {"r²SCAN+rVV10": 0.93, "HSE06-D3(BJ)": 1.89}, "dipole_e_Å": -1.01}, {"state": "the path's start", "is": "no minimum, but the point from which DFT's free relaxation began, as the potential's search placed it", "energy_eV": -0.09, "lengths_Å": {"F81–F82": 1.4, "Si49–F81": 4.3, "Ge48–F82": 5.43, "Si49–Ge48": 2.39}}, {"state": "the path's end", "is": "a minimum", "energy_eV": -5.87, "lengths_Å": {"F81–F82": 2.7, "Si49–F81": 1.65, "Ge48–F82": 3.08, "Si49–Ge48": 3.41}, "bonded_neighbours_Å": {"Ge48": "F81 2.20, Si36 2.36, Si33 2.38, Si56 2.38", "Si49": "F73 1.58, F81 1.65, Si41 2.35, Si52 2.39", "F81": "Si49 1.65, Ge48 2.20", "F82": "Si45 1.68"}, "hirshfeld_charges_e": {"Ge48": 0.15, "Si49": 0.34, "F81": -0.11, "F82": -0.21}, "gap_eV": {"r²SCAN+rVV10": 1.13, "HSE06-D3(BJ)": 1.55}, "dipole_e_Å": -1.07, "other_bonds_since_the_reactants": "Si45–F82 and Ge48–F81 formed"}]}, "structures": {"about": "Positions in Å of the reacting groups and the atoms that hold them, with the vacuum along +z. The minima and saddles are r²SCAN+rVV10's. The slab is periodic in its plane, so two bonded atoms may be printed a cell apart.", "the path's start": "Si33 -0.01 5.45 12.44; Si36 2.73 2.71 12.26; Si41 4.15 6.74 13.73; Si45 -1.42 6.86 13.71; Ge48 1.40 4.03 13.77; Si49 3.26 4.95 14.96; Si52 4.95 3.22 14.94; Si56 0.49 2.18 14.96; F73 2.88 5.35 16.46; F81 0.36 5.75 18.04; F82 -0.48 4.90 18.78", "the path's end": "Si33 -0.11 5.54 12.41; Si36 2.82 2.70 12.22; Si41 4.16 6.73 13.69; Si45 -1.20 6.61 14.23; Ge48 1.12 3.79 13.45; Si49 3.71 5.05 15.26; Si52 5.10 3.12 14.94; Si56 0.40 2.07 14.93; F73 3.89 5.56 16.75; F81 2.11 4.64 15.22; F82 -0.37 5.70 15.36"}, "run_times": ["r²SCAN+rVV10 relaxation in VASP, with the learned potential PET-MAD choosing the steps (80 atoms): 829 s on 16 vCPUs (AMD EPYC).", "r²SCAN+rVV10 single point in VASP, after a rough start in RPBE, 12 runs (80 to 82 atoms): 218 to 3,371 s each on 32 vCPUs (AMD EPYC, Intel Xeon).", "search for the step's paths with the learned potential PET-MAD and D3(BJ), 2 runs (82 atoms): 474 to 5,088 s each on 16 vCPUs (AMD EPYC, Intel Xeon).", "starts for a second search with the learned potential PET-MAD and D3(BJ), 2 runs (82 atoms): 285 to 308 s each on 8 vCPUs (AMD EPYC).", "searches for saddles and their ends with a learned potential, and not DFT, 2 runs (82 atoms): 73 to 158 s each on one shared H100.", "search for the lowest product with the learned potential PET-MAD and D3(BJ) (82 atoms): 237 s on 16 vCPUs (AMD EPYC).", "r²SCAN+rVV10 relaxation in VASP, with the learned potential PET-MAD choosing the steps, 6 runs (80 to 82 atoms): 454 to 1,600 s each on 32 vCPUs (AMD EPYC, Intel Xeon).", "r²SCAN+rVV10 relaxation of a molecule in VASP, with the learned potential PET-MAD choosing the steps (2 atoms): 123 s on 8 vCPUs (AMD EPYC).", "r²SCAN+rVV10 single point of a molecule in VASP, after a rough start in RPBE (2 atoms): 95 s on 8 vCPUs (AMD EPYC).", "rev-vdW-DF2 single point of a molecule in VASP, after a rough start in RPBE (2 atoms): 82 s on 8 vCPUs (AMD EPYC).", "RPBE single point of a molecule in VASP, after a rough start in RPBE (2 atoms): 48 s on 8 vCPUs (AMD EPYC).", "HSE06-D3(BJ) single point of a molecule in VASP, after a rough start in RPBE (2 atoms): 30 s on 8 vCPUs (AMD EPYC).", "rev-vdW-DF2 single point in VASP, after a rough start in RPBE, 8 runs (80 to 82 atoms): 209 to 1,682 s each on 16 vCPUs (AMD EPYC, Intel Xeon).", "RPBE single point in VASP, after a rough start in RPBE, 8 runs (80 to 82 atoms): 163 to 909 s each on 16 vCPUs (AMD EPYC, Intel Xeon).", "HSE06-D3(BJ) single point in VASP, after a rough start in RPBE, 8 runs (80 to 82 atoms): 485 to 1,221 s each on 32 vCPUs (AMD EPYC, Intel Xeon).", "r²SCAN+rVV10 force constants by finite differences in VASP, 9 runs (80 to 82 atoms): 2,741 to 7,026 s each on 32 vCPUs (AMD EPYC, Intel Xeon).", "r²SCAN+rVV10 force constants by finite differences in VASP (2 atoms): 323 s on 8 vCPUs (AMD EPYC).", "r²SCAN+rVV10 search for saddles and their ends in VASP, with the learned potential PET-MAD choosing the steps, 2 runs (82 atoms): 7,418 to 21,776 s each on 32 vCPUs (AMD EPYC, Intel Xeon).", "search for open lines to the bond with the learned potential PET-MAD and D3(BJ) (82 atoms): 530 s on 16 vCPUs (AMD EPYC).", "search for an intact product with the learned potential PET-MAD and D3(BJ) (82 atoms): 351 s on 16 vCPUs (AMD EPYC)."]}